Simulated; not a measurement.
{"formula": "Ce2FeO5", "space_group": "Pnma", "property": "electric field gradients and quadrupole couplings", "method": {"name": "r²SCAN+U (U = 1 eV on Ce and 2.5 eV on Fe)", "program": "dft", "known_error": "In our tests on 74 crystals, none a known magnet or with a U, 83 quadrupole couplings lay typically 10% from the measured ones, but small ones can be far off, and in four salts with nearly degenerate d orbitals Fe's Mössbauer splittings were mostly 1.6 to 3 times too large."}, "notes": ["The gradients are for atoms at rest. Vzz is the tensor's principal value of largest size. A coupling is the size of eQVzz/h, for the isotope's tabulated quadrupole moment Q (Stone, IAEA, INDC(NDS)-0833, 2021). A site's number counts its element's sites in the structure's order.", "Spin–orbit coupling is left out, which can move the gradients at and beside Ce. In our tests it moved some heavy elements' by next to nothing, and Bi's in Bi₂Se₃ by over half.", "The gradients are those of the magnetic state, whose order, uneven filling of the orbitals or slight distortion can give a site a gradient or an asymmetry that the structure's symmetry forbids. Where it makes a site's atoms differ, the largest is given. An NQR line leaves out the hyperfine field of that order, which would split it.", "The remaining notes are on the crystal's structure and ground state.", "In our tests on oxides, the gap in r²SCAN with a U missed measured ones by 0.5 eV on average, and was about as often too wide as too narrow.", "r²SCAN+U can choose the wrong magnetic order, or give one to a crystal that really has none."], "caution": "Some of these results are doubtful; see the notes after them.", "structure": {"cell": {"a": 10.7, "b": 3.804, "c": 11.371}, "sites": [["Ce", "4c", 0.0995, 0.25, 0.2207], ["Ce", "4c", 0.1419, 0.25, 0.5621], ["Fe", "4c", 0.1881, 0.25, 0.8762], ["O", "4c", 0.0251, 0.25, 0.8178], ["O", "4c", 0.2194, 0.25, 0.0456], ["O", "4c", 0.2485, 0.25, 0.382], ["O", "4c", 0.2739, 0.25, 0.7241], ["O", "4c", 0.4853, 0.25, 0.0974]], "relaxed_in": "r²SCAN+U (U = 1 eV on Ce and 2.5 eV on Fe)", "starting_structure": "a calculated one from the Alexandria database"}, "values": {"sites": {"Ce1": {"Vzz_1e21_V_per_m2": null}, "Ce2": {"Vzz_1e21_V_per_m2": null}, "Fe": {"Vzz_1e21_V_per_m2": -5.08, "asymmetry": 0.04}, "O1": {"Vzz_1e21_V_per_m2": 2.24, "asymmetry": 0.36, "Vzz_axis": "at 21° to its shortest bond (to Fe)", "isotope": "17O", "quadrupole_coupling_size_MHz": 1.39, "highest_NQR_line_MHz": 0.407}, "O2": {"Vzz_1e21_V_per_m2": -2.27, "asymmetry": 0.91, "Vzz_axis": "along b", "isotope": "17O", "quadrupole_coupling_size_MHz": 1.4, "highest_NQR_line_MHz": 0.377}, "O3": {"Vzz_1e21_V_per_m2": 4.26, "asymmetry": 0.69, "Vzz_axis": "along b", "isotope": "17O", "quadrupole_coupling_size_MHz": 2.64, "highest_NQR_line_MHz": 0.735}, "O4": {"Vzz_1e21_V_per_m2": 1.93, "asymmetry": 0.6, "Vzz_axis": "at 20° to its shortest bond (to Fe)", "isotope": "17O", "quadrupole_coupling_size_MHz": 1.2, "highest_NQR_line_MHz": 0.338}, "O5": {"Vzz_1e21_V_per_m2": -0.29, "asymmetry": 0.2, "Vzz_axis": "at 53° to its shortest bond (to Ce)", "isotope": "17O", "quadrupole_coupling_size_MHz": 0.177, "highest_NQR_line_MHz": 0.053}}}, "ground_state": {"method": "r²SCAN+U", "program": "dft", "energy_above_hull_meV_per_atom": 53, "magnetic_order": "antiferromagnetic"}, "notes_on_the_results": {"notes": ["In 10²¹ V/m², Vzz comes out as +14.5 (asymmetry 0.47) at Ce1 and +10.1 (asymmetry 0.22) at Ce2. That isn't given as a value, since the f shell may be partly filled, and this calculation can't be relied on for which of its orbitals are filled.", "By Löwdin's projections, O1's p orbital along the axis of Vzz holds 1.64 electrons, and the two across it 1.69 each on average; O2's p orbital along the axis of Vzz holds 1.68 electrons, and the two across it 1.66 each on average; O3's p orbital along the axis of Vzz holds 1.65 electrons, and the two across it 1.70 each on average. These counts move charge from anions to cations, so they compare only between sites with like neighbours, and to about 0.03 electron. In our tests an imbalance of under 0.2 electron followed the gradient poorly.", "Where the asymmetry is near 1, Vzz's sign and axis say little.", "The remaining notes are on the crystal's structure and ground state.", "The lowest calculated mixture of competing phases rests on the fitted energy of Fe, with which that metal's compounds are usually off by 0.1 eV for each of its atoms, and seldom by over 0.3. Alloys and other metal-rich compounds of Fe are left out in r²SCAN+U, and one of them might lower the mixture.", "The electrons with a U may settle in several states, and this is the lowest that a search found in this cell."]}, "run_times": {"this_property": ["r²SCAN+U single point with electric field gradients, with its SCF unconverged (64 atoms, 120 k-points, spin-polarised): 31 min on 32 vCPUs (Intel Xeon).", "r²SCAN+U single point with electric field gradients (64 atoms, 120 k-points, spin-polarised): 16 min on 32 vCPUs (Intel Xeon).", "r²SCAN+U single point with electric field gradients (64 atoms, 60 k-points, spin-polarised): 27 min on 16 vCPUs (Intel Xeon).", "r²SCAN+U single point (64 atoms, 120 k-points, spin-polarised): 23 min on 32 vCPUs (Intel Xeon).", "Together these used 44 vCPU-hours."]}}